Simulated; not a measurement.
{"formula": "ZrPtGa2", "space_group": "Cmcm", "property": "orbital make-up of the electronic states", "method": {"name": "r²SCAN, with Löwdin's projections of the states", "program": "our DFT code", "known_error": "In our tests on 61 crystals, our DFT code and VASP agreed within 0.05 eV on a centre and 1 point on a share nine times in ten, but another choice of orbitals often changes a share by 10 to 60% of itself, and typically moves a centre by 0.1 eV, or by 0.3 for an early metal's d and 0.7 for a metal's p."}, "notes": ["Our DFT code projects the states on free atoms' orbitals, made orthogonal by Löwdin's method, and our own script averages over energy, so counts and shares are approximate.", "A shell's centre is the mean energy of the middle 80% of its filled states, over all its element's atoms, and its marks are the means around their 10% and 90% points. Its count includes its share of the bonds, so a formally empty shell has one too.", "Energies are from the Fermi level, and states are counted down to −12 eV, or −17 for Zr 4d, Ga 4s and Ga 4p. A shell may have gaps between its marks, so its centre is a mean and needn't be a level. Weight in a distant band can pull a mark far out, and the centre too.", "Densities of states are of both spins, and are converged to about 5%, except beside narrow peaks and in dips. Those at the Fermi level are averaged over about 0.1 eV, so beside a steep edge they take in its tail.", "The rest of the states lies in shells that aren't named, such as most elements' outer s, or in no orbital, as between the atoms. Most metals' empty p shells aren't projected on, so their neighbours' counts and shares take in part of that weight.", "These states are calculated without spin–orbit coupling, which would split Pt 5d."], "values": {"filled_shells": {"Zr 4d": {"electrons_per_atom": 3.0, "centre_eV": -2.79, "lower_mark_eV": -6.9, "upper_mark_eV": -0.7}, "Pt 5d": {"electrons_per_atom": 8.9, "centre_eV": -4.5, "lower_mark_eV": -6.1, "upper_mark_eV": -2.6}, "Ga 4s": {"electrons_per_atom": 1.0, "centre_eV": -7.84, "lower_mark_eV": -10.4, "upper_mark_eV": -3.0}, "Ga 4p": {"electrons_per_atom": 2.3, "centre_eV": -4.13, "lower_mark_eV": -8.5, "upper_mark_eV": -1.3}}, "states_at_the_fermi_level_per_eV_per_atom": 0.33, "mean_states_per_eV_per_atom_in_ranges_from_the_fermi_level": {"−1.5 to 0 eV": 0.33, "−0.3 to 0 eV": 0.23, "0 to 0.3 eV": 0.6, "0 to 1.5 eV": 0.56}, "shares_at_the_fermi_level_percent": {"Zr 4d": 56, "Ga 4p": 20, "Pt 5d": 16, "Ga 4s": 3, "the rest": 5}, "states_at_the_fermi_level_per_eV_per_atom_of_its_element": {"Zr 4d": 0.74, "Pt 5d": 0.21, "Ga 4s": 0.018, "Ga 4p": 0.13}}, "structure": {"cell": {"a": 4.245, "b": 9.88, "c": 6.408}, "sites": [["Zr", "4c", 0, 0.0799, 0.25], ["Pt", "4c", 0, 0.7934, 0.25], ["Ga", "8f", 0, 0.3754, 0.0489]], "relaxed_in": "r²SCAN", "starting_structure": "a calculated one from the Alexandria database"}, "ground_state": {"method": "r²SCAN", "program": "our DFT code", "energy_above_hull_meV_per_atom": 1, "magnetic_order": "none"}, "notes_on_the_results": {"notes": ["Within 1.5 eV of the Fermi level the density of states, per eV and atom and averaged over about 0.1 eV, is highest (0.83) at the upper end of that range. Within 1.5 eV of the Fermi level it is lowest (0.15) at −0.50 eV."]}, "run_times": {"this_property": ["Our DFT code, r²SCAN single point with density of states (8 atoms, 486 k-points, 2,890-point k-mesh for the density of states): 23 s on 16 vCPUs (AMD EPYC)."]}}